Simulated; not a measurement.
{"formula": "Na2Mn(CO3)2", "space_group": "R-3", "property": "orbital make-up of the electronic states", "method": {"name": "r²SCAN+U (U = 1.7 eV on Mn), with Löwdin's projections of the states", "program": "our DFT code", "known_error": "In our tests on eleven compounds of Cr to Ni, VASP's U, which acts on other orbitals than our DFT code's, gave the d states 1 to 9 points more of the valence edge, in one made the lowest empty state another band's, and moved the d states' centre up by up to 0.4 eV and the anion's p down by up to 0.6 in the five where those were compared, while another choice of orbitals often changes a share by 10 to 60% of itself."}, "notes": ["Our DFT code projects the states on free atoms' orbitals, made orthogonal by Löwdin's method, and our own script averages over energy, so counts and shares are approximate.", "A shell's centre is the mean energy of the middle 80% of its filled states, over all its element's atoms, and its marks are the means around their 10% and 90% points. Its count includes its share of the bonds, so a formally empty shell has one too.", "What a shell has below the lowest energy that is counted, as in the 2s bands of N, O and F, is left out, so its count can be short.", "Energies are from the valence-band top, and states are counted down to −12 eV. A shell may have gaps between its marks, so its centre is a mean and needn't be a level. Weight in a distant band can pull a mark far out, and the centre too.", "The U lowers the filled states of the shell that it acts on and raises the empty ones, so these figures depend on its size.", "The shares of the highest filled and the lowest empty state are means over any states that are degenerate with them. Those within 0.3 eV can differ, since a flatter band nearby can outweigh that state.", "The rest of the states lies in shells that aren't named, such as most elements' outer s, or in no orbital, as between the atoms. Most metals' empty p shells aren't projected on, so their neighbours' counts and shares take in part of that weight.", "The remaining notes are on the crystal's structure and ground state.", "In our tests on oxides of divalent Mn or Ni, the gap in r²SCAN with a U was mostly too narrow, by up to 1.8 eV.", "r²SCAN+U can choose the wrong magnetic order, or give one to a crystal that really has none."], "structure": {"cell": {"a": 4.985, "c": 16.76}, "sites": [["Na", "6c", 0, 0, 0.1939], ["Mn", "3a", 0, 0, 0], ["C", "6c", 0, 0, 0.4128], ["O", "18f", 0.0503, 0.4434, 0.2527]], "relaxed_in": "r²SCAN+U (U = 1.7 eV on Mn)", "starting_structure": "a calculated one, made by putting other elements into a structure from the Materials Project or the Crystallography Open Database and relaxing it with the learned potential PET-OMat"}, "values": {"filled_shells": {"Mn 3d": {"electrons_per_atom": 5.2, "centre_eV": -2.06, "lower_mark_eV": -4.7, "upper_mark_eV": -0.2}, "C 2p": {"electrons_per_atom": 1.4, "centre_eV": -6.91, "lower_mark_eV": -7.5, "upper_mark_eV": -5.6}, "O 2p": {"electrons_per_atom": 4.9, "centre_eV": -4.04, "lower_mark_eV": -8.0, "upper_mark_eV": -1.3}}, "shares_within_0.3_eV_of_the_valence_band_top_percent": {"Mn 3d": 50, "O 2p": 46, "C 2p": 1, "the rest": 4}, "shares_within_0.3_eV_of_the_conduction_band_bottom_percent": {"C 2p": 39, "O 2p": 22, "Mn 3d": 15, "the rest": 24}, "shares_of_the_highest_filled_state_percent": {"Mn 3d": 55, "O 2p": 41, "the rest": 4}, "shares_of_the_lowest_empty_state_percent": {"C 2p": 36, "O 2p": 19, "Mn 3d": 15, "the rest": 30}}, "ground_state": {"method": "r²SCAN+U", "program": "our DFT code", "energy_above_hull_meV_per_atom": 0, "magnetic_order": "antiferromagnetic"}, "run_times": {"this_property": ["Our DFT code, r²SCAN+U single point with density of states (22 atoms, 80 k-points, 792-point k-mesh for the density of states, spin-polarised): 3.0 min on 16 vCPUs (Intel Xeon)."]}}